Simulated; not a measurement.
{"formula": "HfNi4Zn8", "space_group": "I4/mmm", "property": "orbital make-up of the electronic states", "method": {"name": "r²SCAN, with Löwdin's projections of the states", "program": "our DFT code", "known_error": "In our tests on 61 crystals, our DFT code and VASP agreed within 0.05 eV on a centre and 1 point on a share nine times in ten, but another choice of orbitals often changes a share by 10 to 60% of itself, and typically moves a centre by 0.1 eV, or by 0.3 for an early metal's d and 0.7 for a metal's p."}, "notes": ["Our DFT code projects the states on free atoms' orbitals, made orthogonal by Löwdin's method, and our own script averages over energy, so counts and shares are approximate.", "A shell's centre is the mean energy of the middle 80% of its filled states, over all its element's atoms, and its marks are the means around their 10% and 90% points. Its count includes its share of the bonds, so a formally empty shell has one too.", "In our tests against measurement (in arXiv:1505.05245 and arXiv:2007.11150), r²SCAN put the d states of Zn and Cd 1.6 to 3.2 eV too high.", "Energies are from the Fermi level, and states are counted down to −12 eV, or −17 for Hf 5d and Zn 3d. A shell may have gaps between its marks, so its centre is a mean and needn't be a level. Weight in a distant band can pull a mark far out, and the centre too.", "Densities of states are of both spins, and are converged to about 5%, except beside narrow peaks and in dips. Those at the Fermi level are averaged over about 0.1 eV, so beside a steep edge they take in its tail.", "The rest of the states lies in shells that aren't named, such as most elements' outer s, or in no orbital, as between the atoms. Most metals' empty p shells aren't projected on, so their neighbours' counts and shares take in part of that weight.", "These states are calculated without spin–orbit coupling, which would split Hf 5d."], "values": {"filled_shells": {"Hf 5d": {"electrons_per_atom": 3.6, "centre_eV": -2.35, "lower_mark_eV": -6.5, "upper_mark_eV": -0.2}, "Ni 3d": {"electrons_per_atom": 9.0, "centre_eV": -1.87, "lower_mark_eV": -3.4, "upper_mark_eV": -0.8}, "Zn 3d": {"electrons_per_atom": 10.0, "centre_eV": -7.46, "lower_mark_eV": -8.0, "upper_mark_eV": -6.9}}, "states_at_the_fermi_level_per_eV_per_atom": 0.49, "mean_states_per_eV_per_atom_in_ranges_from_the_fermi_level": {"−1.5 to 0 eV": 0.81, "−0.3 to 0 eV": 0.54, "0 to 0.3 eV": 0.42, "0 to 1.5 eV": 0.39}, "shares_at_the_fermi_level_percent": {"Ni 3d": 37, "Hf 5d": 26, "Zn 3d": 2, "the rest": 36}, "states_at_the_fermi_level_per_eV_per_atom_of_its_element": {"Hf 5d": 1.66, "Ni 3d": 0.58, "Zn 3d": 0.014}}, "structure": {"cell": {"a": 8.326, "c": 4.95}, "sites": [["Hf", "2a", 0, 0, 0], ["Ni", "8f", 0.25, 0.25, 0.25], ["Zn", "8i", 0.3401, 0, 0], ["Zn", "8j", 0.2828, 0.5, 0]], "relaxed_in": "r²SCAN", "starting_structure": "a guess, made by putting other elements into a known structure and scaling its cell"}, "ground_state": {"method": "r²SCAN", "program": "our DFT code", "energy_above_hull_meV_per_atom": 26, "magnetic_order": "none"}, "notes_on_the_results": {"notes": ["Within 1.5 eV of the Fermi level the density of states, per eV and atom and averaged over about 0.1 eV, is highest (1.49) at −1.00 eV. It stays above half of that from −2.38 to −0.78 eV, which reaches beyond those 1.5 eV. Within 1.5 eV of the Fermi level it is lowest (0.24) at the upper end of that range."]}, "run_times": {"this_property": ["Our DFT code, r²SCAN single point with density of states (13 atoms, 8×8×8 k-mesh, 16×16×16 k-mesh for the density of states): 34 s on 16 vCPUs (AMD EPYC)."]}}